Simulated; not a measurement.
{"formula": "CoO", "space_group": "Fm-3m", "property": "the electronic and static permittivities, Born charges and optical vibrations at Γ", "method": {"name": "the dielectric response, starting from the crystal as relaxed in r²SCAN+D3", "program": "our DFT code", "run_in": "r²SCAN+D3, with HSE06's ε∞", "as_run": ["Our DFT code calculated the vibrations at Γ and the Born charges in r²SCAN+D3, from the forces and the Berry phases with atoms moved, for the relaxed crystal, in its magnetic order and averaged over that order's domains. Perturbation theory here doesn't take that functional with spin, so the electronic permittivity is HSE06's, on the same structure. In our tests HSE06's electronic permittivity was 5% below the measured one in MnO, and 7 to 25% below PBEsol+U's in four oxides."], "by_quantity": ["birefringence: HSE06, on the structure from r²SCAN+D3, of the electrons alone, at long wavelengths; in size", "electronic permittivity: HSE06, on the structure from r²SCAN+D3", "refractive index: HSE06, on the structure from r²SCAN+D3, of the electrons alone, at long wavelengths"], "in_general": "Perturbation theory gives the electronic permittivity and, except in most magnets, the Born charges. Where it can't take the ground state's functional, another stands in. Harmonic vibrations give the ions' part. Against measurements, r²SCAN's electronic permittivity was typically 5% off (HSE06's 2%), at worst 31% high or 66% low, and the top frequency 3%. Across 120 crystals, r²SCAN's static permittivity was typically 4% off below 20, and 21% above. Our DFT code gives the electrons' response and force constants. A repeat uses VASP. Our own scripts take slopes where runs give only forces or Berry phases, impose symmetry and sum rules, find the modes, and apply Gonze and Lee's formulas."}, "notes": ["Our DFT code calculated the vibrations at Γ and the Born charges in r²SCAN+D3, from the forces and the Berry phases with atoms moved, for the relaxed crystal, in its magnetic order and averaged over that order's domains. Perturbation theory here doesn't take that functional with spin, so the electronic permittivity is HSE06's, on the same structure. In our tests HSE06's electronic permittivity was 5% below the measured one in MnO, and 7 to 25% below PBEsol+U's in four oxides."], "caution": "Some of these results are doubtful; see the notes after them.", "values": {"electronic_permittivity": "4.92 (in HSE06, on the structure from r²SCAN+D3)", "static_permittivity": 14.4, "refractive_index": "2.217 (in HSE06, on the structure from r²SCAN+D3)", "birefringence": "0 (in HSE06, on the structure from r²SCAN+D3)", "lowest_optical_vibration_at_Γ_in_cm⁻¹": "335 (in r²SCAN+D3)", "highest_vibration_at_Γ_without_the_longitudinal_shift_in_cm⁻¹": "335 (in r²SCAN+D3)", "highest_vibration_at_Γ_with_the_longitudinal_shift_in_cm⁻¹": 572}, "structure": {"cell": {"a": 4.253}, "sites": [["Co", "4a", 0, 0, 0], ["O", "4b", 0.5, 0.5, 0.5]], "relaxed_in": "r²SCAN+D3", "starting_structure": "a measured one from the Crystallography Open Database"}, "notes_on_the_results": {"notes": ["Electronic permittivity ε∞, with the ions held: 4.92. Well below the gap and above the vibrations, the mean gives a refractive index of 2.217.", "Born charges in e, as means over directions: Co +2.28, O −2.28.", "Static permittivity, with the ions free and the cell held: 14.4. The ions' part comes from the vibration at 335 cm⁻¹, whose kinetic energy is 79% O and 21% Co.", "Optical vibrations at Γ, without the longitudinal shift, in cm⁻¹: 335* (×3). Those marked * are infrared-active. With the field that a long polar wave brings, the highest frequency in any direction is 572 cm⁻¹.", "For comparison, the crystal was relaxed again and calculated wholly in PBEsol, with a U of 3.32 eV on Co, without dispersion forces. Its volume there is 1.3% smaller. That gives a mean electronic permittivity of 6.57 and a static one of 15.5, with the lowest vibration at 345 cm⁻¹."], "on_the_method": {"caveats": ["D3's coefficients change steeply with this crystal's size, which may have given it a false cell, energy, modulus or magnetic order."]}}, "run_times": {"this_calculation": ["Our DFT code, r²SCAN+D3 finite-difference Γ-point phonons with their ground state, with its SCF unconverged (4 atoms, 500 k-points, spin-polarised): 50 s on 16 vCPUs (Intel Xeon).", "Our DFT code, r²SCAN+D3 finite-difference Γ-point phonons with their ground state (4 atoms, 500 k-points, spin-polarised): 59 s on 16 vCPUs (Intel Xeon).", "Our DFT code, r²SCAN+D3 single point with Berry-phase polarisation, with its SCF unconverged (4 atoms, 12×12×12 k-mesh, spin-polarised): 27 s on 4 vCPUs (Intel Xeon).", "Our DFT code, r²SCAN+D3 single point with Berry-phase polarisation, 3 runs (4 atoms, 12×12×12 k-mesh, spin-polarised): 20 s to 1.7 min each on 4 vCPUs (Intel Xeon), summing to 3.6 min.", "Our DFT code, r²SCAN+D3 single point with Berry-phase polarisation, stopped by an error, 2 runs (4 atoms, 12×12×12 k-mesh, spin-polarised): 43 s each on 16 vCPUs (Intel Xeon).", "Our DFT code, HSE06 single point (4 atoms, 196 k-points, spin-polarised): 19 s on 16 vCPUs (Intel Xeon).", "Our DFT code, HSE06 DFPT permittivity and Born charges with their ground state (4 atoms, 196 k-points, 256-point k-mesh for the field's response in a reduced basis, 2,160-point k-mesh for the sum of the electric susceptibility, 4×4×4 k-mesh for the exact exchange in that response, spin-polarised): 5.9 min on 16 vCPUs (Intel Xeon).", "Our DFT code, PBEsol+U single point, 6 runs (4 atoms, spin-polarised): from 1 s (196 k-points, light settings) to 10 s (256 k-points) on 4 vCPUs (Intel Xeon), summing to 28 s.", "Our DFT code, PBEsol+U search for the lowest filling of the orbitals, 2 runs (4 atoms, 64 k-points, spin-polarised, light settings): 3 to 33 s each on 4 vCPUs (Intel Xeon).", "Our DFT code, PBEsol+U relaxation (4 atoms, 256 k-points, spin-polarised, 5 steps): 19 s on 4 vCPUs (Intel Xeon).", "Our DFT code, PBEsol+U single point with band energies, 3 runs (4 atoms, 1,323 k-points, spin-polarised): from 3 s (bands at 7 k-points) to 8 s (bands at 17 k-points) on 4 vCPUs (Intel Xeon), summing to 17 s.", "Our DFT code, PBEsol+U DFPT Γ-point phonons, permittivity and Born charges with their ground state (4 atoms, 392 k-points, 392-point k-mesh for the field's response in a reduced basis, 1,536-point k-mesh for the sum of the electric susceptibility, spin-polarised): 6.0 min on 4 vCPUs (Intel Xeon).", "Together these used 3.3 vCPU-hours."]}}